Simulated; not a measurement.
{"formula": "FeOs2Be3", "space_group": "P6_3/mmc", "property": "relaxed structure and formation energy", "method": {"name": "r²SCAN", "program": "dft", "known_error": "On magnetic metals in our tests, it missed measured formation enthalpies by 0.08 eV per atom and volumes by 2% on average. Its competing phases and elements may have used any of our builds. Put on one zero, their energies agreed within 0.13 meV per atom in nine of ten, but about one magnetic run in fifty ended in another state."}, "notes": ["A learned potential took the relaxation's first steps, and DFT finished it. No distortion of lower symmetry was looked for, except any that an order of spins or orbitals brings, so the crystal may be unstable against one.", "The values with spin–orbit coupling rest on a further run, with no atom moved and the spins started along c. All the others leave it out.", "The hull is built from a list of measured and predicted phases of these elements, in the same method. Most of those were relaxed by a learned potential and then loosely by DFT, which in a few left the potential's cell as it was.", "In our tests the cohesive energies of 22 transition metals missed by 0.4 eV per atom on average, and a compound carries its elements' errors in proportion.", "The states at the Fermi level are averaged over about 0.1 eV.", "Our list of phases has no other structure of this formula, so none was compared.", "r²SCAN puts the magnetic metals Cr, Fe and Co too low in energy beside many of their compounds, so one that has been made can seem unstable, most of all where that element is among its competing phases. In our tests, the formation energies of CoSb, Co₂P, Zr₂Co, HfCo₂, FeGe, FeSi and Cr₃Si lay about 0.1 to 0.2 eV per atom above measured ones, but those of Pt's alloys with Cr or Fe (CrPt₃, FePt, FePt₃ and Fe₃Pt) lay about as far below.", "r²SCAN can give a metal moments that are too large, or that the real one lacks, and can choose the wrong order."], "structure": {"cell": {"a": 4.447, "c": 7.102}, "sites": [["Fe", "2a", 0, 0, 0], ["Os", "4f", "1/3", "2/3", 0.0607], ["Be", "6h", 0.8275, 0.655, 0.25]], "relaxed_in": "r²SCAN", "before_relaxation": {"source": "a calculated one, made by putting other elements into a structure from the Materials Project or the Crystallography Open Database and relaxing it with the learned potential PET-OMat", "space_group": "P6_3/mmc", "cell": {"a": 4.441, "c": 7.087}, "sites": [["Fe", "2a", 0, 0, 0], ["Os", "4f", "1/3", "2/3", 0.0672], ["Be", "6h", 0.8302, 0.6604, 0.25]]}}, "values": {"formation_energy_eV_per_atom": -0.15, "energy_above_hull_meV_per_atom": 119, "cohesive_energy_eV_per_atom": 5.53, "band_gap_eV": 0.0, "states_at_fermi_level_per_eV_per_atom": 0.67, "unenhanced_sommerfeld_coefficient_mJ_per_K2_per_mol_of_atoms": 1.57, "density_g_per_cm3": 12.65, "volume_Å3_per_atom": 10.14, "magnetic_order": "antiferromagnetic", "kind_of_order_is_decided_in_this_method": true, "net_moment_μB_per_formula_unit": 0.0, "formation_energy_with_spin_orbit_eV_per_atom": -0.153, "band_gap_with_spin_orbit_eV": 0.0, "states_at_fermi_level_with_spin_orbit_per_eV_per_atom": 0.63, "dimensions_of_bonding": 3, "is_polar": false, "nearest_neighbours_Å": {"Be–Be": 2.15, "Fe–Be": 2.22, "Os–Be": 2.53}, "neighbours": {"Fe": "6 Be at 2.22 Å and 6 Os at 2.60 Å [icosahedron]", "Os": "9 Be (3 at 2.53 and 6 at 2.60 Å), 3 Fe at 2.60 Å and 4 Os (1 at 2.69 and 3 at 2.71 Å)", "Be": "4 Be (2 at 2.15 and 2 at 2.30 Å), 2 Fe at 2.22 Å and 6 Os (2 at 2.53 and 4 at 2.60 Å) [icosahedron]"}, "shortest_distances_of_other_pairs_Å": {"Fe–Fe": 3.55}, "lowest_mixture_of_other_formulas": [{"formula": "Os2Be3", "space_group": "P4/mbm", "share_of_atoms": 0.833, "formation_energy_eV_per_atom": -0.323, "structure_is_from": "Alexandria"}, {"formula": "Fe", "share_of_atoms": 0.167}], "energy_above_that_mixture_meV_per_atom": 119}, "notes_on_the_results": {"notes": ["The formation energy is relative to ferromagnetic bcc Fe, hcp Os and hcp Be."]}, "run_times": {"relaxation_and_ground_state": ["r²SCAN single point, 9 runs (12 atoms): from 7 s (320 k-points, light settings) to 21 s (8×8×8 k-mesh, spin-polarised, light settings) on 4 vCPUs (Intel Xeon), summing to 2.2 min.", "r²SCAN single point, 10 runs (spin-polarised): from 6 s (24 atoms, 192 k-points, light settings) to 1.8 min (24 atoms, 504 k-points) on 16 vCPUs, summing to 4.6 min.", "r²SCAN relaxation, 3 runs (spin-polarised): from 20 s (12 atoms, 486 k-points, 6 steps) to 39 s (24 atoms, 168 k-points, 7 steps) on 16 vCPUs (Intel Xeon), summing to 79 s.", "r²SCAN single point with band energies (12 atoms, 1,008 k-points, bands at 254 k-points, spin-polarised): 17 s on 16 vCPUs (Intel Xeon).", "r²SCAN single point with density of states (12 atoms, 196 k-points, 1,568-point k-mesh for the density of states, spin-polarised): 22 s on 16 vCPUs (Intel Xeon).", "r²SCAN+SOC single point with density of states (12 atoms, 196 k-points, 1,568-point k-mesh for the density of states): 16 s on 16 vCPUs (Intel Xeon).", "Together these used 2.0 vCPU-hours."]}}